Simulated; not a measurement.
{"formula": "Fe(BF4)F", "space_group": "C2/c", "property": "lattice thermal conductivity", "of": {"temperature_K": 600}, "method": {"name": "the phonons' Boltzmann equation by relaxation times, with three-phonon and isotope scattering but none by spins, and wave-like tunnelling between branches, on forces from r²SCAN+U", "program": "The DFT code and phono3py 4.13, with our own scripts for the force constants", "known_error": "In our tests near 300 K, some in PBEsol, crystals that were too anharmonic for this method or had imaginary modes came out at 0.3 to 4 times the measured value."}, "notes": ["The crystal is taken as perfectly ordered, and any mixing of its elements on one kind of site, as in a solid solution, would usually lower the conductivity, and greatly if their masses differ widely.", "The forces are those of the antiferromagnetic state that was calculated, at 0 K. Heat that the spins carry is left out, and so is their scattering of phonons. That scattering would lower the lattice's part, above all where the spins are disordered. In our test at 300 K, MnF₂, MnO and MnTe, and NiO and Fe₂O₃ with a U, came out at 0.7 to 1.4 times their measured conductivities, but Cr₂O₃ at 3.4 times.", "An element's sites are numbered in the order in which the structure lists them.", "The remaining notes are on the crystal's structure and ground state.", "In our tests on five chlorides and bromides, the gap in r²SCAN with a U was up to 1.5 eV too narrow. We have tested no fluoride, whose gap may be several eV too narrow.", "r²SCAN+U can choose the wrong magnetic order, or give one to a crystal that really has none."], "caution": "Some of these results are doubtful; see the notes after them.", "structure": {"cell": {"a": 6.954, "b": 8.123, "c": 7.227, "beta": 116.09}, "sites": [["Fe", "4a", 0, 0, 0], ["B", "4e", 0, 0.3404, 0.25], ["F", "4e", 0, 0.9189, 0.25], ["F", "8f", 0.0868, 0.2407, 0.147], ["F", "8f", 0.1614, 0.4396, 0.3931]], "relaxed_in": "r²SCAN+U (U = 2.5 eV on Fe)", "starting_structure": "a calculated one from the Alexandria database"}, "values": {"conductivity_W_per_m_K": null}, "ground_state": {"method": "r²SCAN+U", "program": "dft", "energy_above_hull_meV_per_atom": 5, "magnetic_order": "antiferromagnetic"}, "notes_on_the_results": {"notes": ["The conductivity isn't settled, since the fitted force constants give imaginary phonons, among them one of 7i cm⁻¹ at Γ, with 97% of its kinetic energy on F (71% on F3 and 22% on F2), which may be the fit's error or a real instability.", "With the imaginary modes simply left out, phono3py gives 0.92 W/(m K) at 600 K, as a mean over directions, with principal values from 0.68 to 1.2. That is by relaxation times and tunnelling, and without four-phonon scattering. It may be far off, and counts as no value. In our test in DFT, five real crystals with modes of up to 110i cm⁻¹ came out at 0.3 to 1.9 times their measured conductivities.", "Its harmonic spectrum, by frozen waves, leaves it unsettled whether any mode is imaginary. The lowest came out at 12i cm⁻¹ at Γ.", "The remaining notes are on the crystal's structure and ground state.", "The crystal lies 5 meV per atom above another structure of this formula, one from our own calculations in space group P4/n."]}, "run_times": {"this_property": ["Drawing of randomly displaced supercells: 3 s on 4 vCPUs (Intel Xeon).", "r²SCAN+U single point, 102 runs (spin-polarised): from 14 s (42 atoms, 2×2×2 k-mesh) to 63 s (70 atoms, 12 k-points) on 16 vCPUs (AMD EPYC), summing to 41 min.", "r²SCAN+U single point, 2 runs (42 atoms, 4 k-points, spin-polarised): 31 to 32 s each on 4 vCPUs (AMD EPYC).", "PBEsol+U single point, 4 runs (14 atoms, spin-polarised): from 7 s (30 k-points, light settings) to 13 s (63 k-points) on 4 vCPUs (AMD EPYC), summing to 40 s.", "PBEsol+U single point (14 atoms, 243 k-points, spin-polarised): 18 s on 16 vCPUs (AMD EPYC).", "PBEsol+U search for the lowest filling of the orbitals, 2 runs (14 atoms, 18 k-points, spin-polarised, light settings): 6 to 8 s each on 4 vCPUs (AMD EPYC).", "PBEsol+U relaxation (14 atoms, 63 k-points, spin-polarised, 7 steps): 13 s on 16 vCPUs (AMD EPYC).", "PBEsol+U single point with band energies, 2 runs (14 atoms, 243 k-points, spin-polarised): 18 s (bands at 42 k-points) and 22 s (bands at 151 k-points) on 16 vCPUs (AMD EPYC).", "PBEsol+U DFPT permittivity and Born charges with their ground state (14 atoms, 63 k-points, further k-points of its own for the field's response, spin-polarised): 34 s on 16 vCPUs (AMD EPYC).", "phono3py, harmonic phonons, after a fit of force constants to given forces (14 atoms, 490 q-points): 66 s on 16 vCPUs (Intel Xeon).", "phono3py, phonon Boltzmann transport by relaxation times with three-phonon scattering, after a fit of force constants to given forces (14 atoms, 490 q-points): 3.0 min on 16 vCPUs (Intel Xeon).", "Together these used 13 vCPU-hours."]}}